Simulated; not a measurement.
{"series": "Be in the voids of amorphous diborides", "what_changes": "the metal", "about": "These values are gathered from the members' own records, and the series may have further members that aren't given here. A pair of members is compared in the methods that have both. The methods disagree on it if two put it in opposite orders, each by more than any stated margin, and it's otherwise too close to tell if one is within that margin. Signs are counted likewise. A percentage is null where the mean size is within the margin. Agreement between methods doesn't show that they're right.", "quantities": [{"quantity": "the mean solution energy of an extra atom that was put into a void, against its element, in eV", "methods_and_checks": ["Plane-wave PAW DFT, on paths that a learned potential proposed, in cells of 100 to 120 atoms that learned potentials quenched. The other methods are single points on them, and PBEsol's and RPBE's are scaled to their own volumes. This missed its check. It rests on three loose measurements of Cu's activation energy, with a mark of 25% on average. The last probably includes the energy of solution, and our mean top over the element is 58% under it. We found no value that we could use for amorphous Ta–N, Ta–Si–N, Ti–Si–N, W–N or a carbide. In 32 scored cases in metallic glasses the same barrier was on average 53% off, and too low in all. So these single hops' barriers and rates shouldn't be taken for those of long-range diffusion. No solution energy was checked. Sites differ, so in nitrides and carbides a case's mean solution energy has a standard error of about 0.24 eV (34% of its typical size), and its mean barrier one of 0.23 eV (18%). In other hosts those are 0.16 eV (26%) and 0.18 eV (16%)."], "members": [{"member": "amorphous TiB₂", "note": "In 1 of 6 places it took a host atom's site. Its record has doubts on 3 of 6 places.", "r²SCAN": -0.01, "PBEsol": -0.2, "RPBE": -0.06}, {"member": "amorphous ZrB₂", "r²SCAN": -0.27, "PBEsol": -0.47, "RPBE": -0.32}, {"member": "amorphous TaB₂", "note": "In 1 of 6 places it took a host atom's site. Its record has doubts on 1 of 6 places.", "r²SCAN": -0.23, "PBEsol": -0.5, "RPBE": -0.29}], "agreement": {"margin": 0.05, "all methods": {"on_each_member's_sign": {"agree": 2, "disagree": 0, "too_close_to_tell": 1}, "on_each_pair's_order": {"agree": 2, "disagree": 0, "too_close_to_tell": 1}}, "PBEsol against r²SCAN": {"on_each_member's_sign": {"agree": 2, "disagree": 0, "too_close_to_tell": 1}, "on_each_pair's_order": {"agree": 2, "disagree": 0, "too_close_to_tell": 1}, "mean_difference": -0.22, "mean_absolute_difference_as_percent_of_the_mean_size": 129.4, "mean_absolute_difference_in_changes_between_members_as_percent_of_their_mean_size": 30.8}, "RPBE against r²SCAN": {"on_each_member's_sign": {"agree": 2, "disagree": 0, "too_close_to_tell": 1}, "on_each_pair's_order": {"agree": 2, "disagree": 0, "too_close_to_tell": 1}, "mean_difference": -0.0533, "mean_absolute_difference_as_percent_of_the_mean_size": 31.4, "mean_absolute_difference_in_changes_between_members_as_percent_of_their_mean_size": 3.8}}}, {"quantity": "the mean barrier of the lowest single hop that was found from where it came to rest, in eV", "methods_and_checks": ["Plane-wave PAW DFT, on paths that a learned potential proposed, in cells of 100 to 120 atoms that learned potentials quenched. The other methods are single points on them, and PBEsol's and RPBE's are scaled to their own volumes. This missed its check. It rests on three loose measurements of Cu's activation energy, with a mark of 25% on average. The last probably includes the energy of solution, and our mean top over the element is 58% under it. We found no value that we could use for amorphous Ta–N, Ta–Si–N, Ti–Si–N, W–N or a carbide. In 32 scored cases in metallic glasses the same barrier was on average 53% off, and too low in all. So these single hops' barriers and rates shouldn't be taken for those of long-range diffusion. No solution energy was checked. Sites differ, so in nitrides and carbides a case's mean solution energy has a standard error of about 0.24 eV (34% of its typical size), and its mean barrier one of 0.23 eV (18%). In other hosts those are 0.16 eV (26%) and 0.18 eV (16%)."], "members": [{"member": "amorphous TiB₂", "note": "In 1 of 6 places it took a host atom's site. Its record has doubts on 3 of 6 places.", "r²SCAN": 0.85, "PBEsol": 0.81, "RPBE": 0.78}, {"member": "amorphous ZrB₂", "r²SCAN": 1.5, "PBEsol": 1.65, "RPBE": 1.45}, {"member": "amorphous TaB₂", "note": "In 1 of 6 places it took a host atom's site. Its record has doubts on 1 of 6 places.", "r²SCAN": 1.46, "PBEsol": 1.56, "RPBE": 1.4}], "agreement": {"margin": 0.05, "all methods": {"on_each_member's_sign": {"agree": 3, "disagree": 0}, "on_each_pair's_order": {"agree": 2, "disagree": 0, "too_close_to_tell": 1}}, "PBEsol against r²SCAN": {"on_each_member's_sign": {"agree": 3, "disagree": 0}, "on_each_pair's_order": {"agree": 2, "disagree": 0, "too_close_to_tell": 1}, "mean_difference": 0.07, "mean_absolute_difference_as_percent_of_the_mean_size": 7.6, "mean_absolute_difference_in_changes_between_members_as_percent_of_their_mean_size": 29.2}, "RPBE against r²SCAN": {"on_each_member's_sign": {"agree": 3, "disagree": 0}, "on_each_pair's_order": {"agree": 2, "disagree": 0, "too_close_to_tell": 1}, "mean_difference": -0.06, "mean_absolute_difference_as_percent_of_the_mean_size": 4.7, "mean_absolute_difference_in_changes_between_members_as_percent_of_their_mean_size": 3.1}}}, {"quantity": "the mean energy at that hop's top, against the guest's element, in eV", "methods_and_checks": ["Plane-wave PAW DFT, on paths that a learned potential proposed, in cells of 100 to 120 atoms that learned potentials quenched. The other methods are single points on them, and PBEsol's and RPBE's are scaled to their own volumes. This missed its check. It rests on three loose measurements of Cu's activation energy, with a mark of 25% on average. The last probably includes the energy of solution, and our mean top over the element is 58% under it. We found no value that we could use for amorphous Ta–N, Ta–Si–N, Ti–Si–N, W–N or a carbide. In 32 scored cases in metallic glasses the same barrier was on average 53% off, and too low in all. So these single hops' barriers and rates shouldn't be taken for those of long-range diffusion. No solution energy was checked. Sites differ, so in nitrides and carbides a case's mean solution energy has a standard error of about 0.24 eV (34% of its typical size), and its mean barrier one of 0.23 eV (18%). In other hosts those are 0.16 eV (26%) and 0.18 eV (16%)."], "members": [{"member": "amorphous TiB₂", "note": "In 1 of 6 places it took a host atom's site. Its record has doubts on 3 of 6 places.", "r²SCAN": 0.84, "PBEsol": 0.61, "RPBE": 0.72}, {"member": "amorphous ZrB₂", "r²SCAN": 1.23, "PBEsol": 1.18, "RPBE": 1.14}, {"member": "amorphous TaB₂", "note": "In 1 of 6 places it took a host atom's site. Its record has doubts on 1 of 6 places.", "r²SCAN": 1.23, "PBEsol": 1.07, "RPBE": 1.11}], "agreement": {"margin": 0.05, "all methods": {"on_each_member's_sign": {"agree": 3, "disagree": 0}, "on_each_pair's_order": {"agree": 2, "disagree": 0, "too_close_to_tell": 1}}, "PBEsol against r²SCAN": {"on_each_member's_sign": {"agree": 3, "disagree": 0}, "on_each_pair's_order": {"agree": 2, "disagree": 0, "too_close_to_tell": 1}, "mean_difference": -0.147, "mean_absolute_difference_as_percent_of_the_mean_size": 13.3, "mean_absolute_difference_in_changes_between_members_as_percent_of_their_mean_size": 46.2}, "RPBE against r²SCAN": {"on_each_member's_sign": {"agree": 3, "disagree": 0}, "on_each_pair's_order": {"agree": 2, "disagree": 0, "too_close_to_tell": 1}, "mean_difference": -0.11, "mean_absolute_difference_as_percent_of_the_mean_size": 10.0, "mean_absolute_difference_in_changes_between_members_as_percent_of_their_mean_size": 7.7}}}]}